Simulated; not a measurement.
{"material": "amorphous SiO₂/largely crystalline HfO₂ with an oxide layer of 75% La and 25% Al", "family": "dipole layers between amorphous silica and largely crystalline hafnia", "design": {"dopant": "La", "codopant": "Al", "share": 25}, "added_cations_1e14_per_cm2": {"Al": 1.81, "La": 5.44}, "method": "Learned potentials made this structure. NEP89 quenched the two films, and PET-MAD relaxed them, and then, with every mass set to 25 u, melted the middle of the stack at 5000 K, held it at 3200 K for 4.5 ps, cooled it to 1400 K in 9 ps and then to 100 K, and relaxed it. r²SCAN at 500 eV (PAW, Γ point, dipole correction) then relaxed it for up to 12 steps, towards 0.12 eV/Å. Atoms tagged 0 stayed where the potentials put them, and those tagged 2 moved as one body. The undoped stacks' and crystalline oxides' values were calculated beforehand in the DFT code, with the same PAW files. A threshold shift is the vacuum step of a blank, which is the same stack with a layer of HfO₂, less this stack's.", "check_against_measurements": "This method missed its check: for six elements, differences between mean shifts were 0.32 V off, where 0.25 was allowed and predicting no change gives 0.44. That supports a large change's direction, and not its size. The other quantities are unchecked. Measured with Al alone, in other stacks: +40 mV for each 10¹⁴/cm² (Suarez-Segovia et al., IEEE Electron Device Letters), and +0.12 V for 0.56 nm of its oxide (Zheng et al., IEEE Transactions on Electron Devices, 2022).", "limits": "There is no silicon channel, gate metal or fixed charge, and the layer was put at the interface by hand. The potentials have no explicit long-range electrostatics. PET-MAD's energies favour large dipoles more than r²SCAN's do, so it probably exaggerates differences between layers. The slab's free faces can set its gap. The melt's height is fixed by an assumed volume for each oxide, which the added thickness mostly repeats.", "note": "This is one small glass. Its step scatters from glass to glass by 0.6 to 1.2 V, depending on the layer, so only the mean of many is a prediction. A state's shares are as the DFT code divides it among the atoms, and another division would give other shares.", "zero_of_the_shifts": "The blank only adds HfO₂ to HfO₂, which should shift nothing, yet its vacuum step lies 0.26 ± 0.05 V from that of the stack with no layer, for an unknown cause. So the zero of these shifts is unsure by about that much, and those from the blank were mostly more negative than the measured ones.", "threshold_shift_of_all_cells_V": {"mean": -0.486, "standard_error": 0.073, "cells": 128, "mean_from_the_stack_with_no_layer": -0.221}, "r2SCAN": {"vacuum_step_hafnia_less_silica_eV": -1.681, "slab_gap_eV": 3.545, "highest_filled_state_shares": {"O": 0.92, "Si": 0.0, "Hf": 0.04, "La": 0.04, "Al": 0.0}, "lowest_empty_state_shares": {"O": 0.41, "Si": 0.0, "Hf": 0.57, "La": 0.02, "Al": 0.0}, "threshold_shift_V": -0.095, "largest_force_left_eV_per_angstrom": 0.099, "dopants": {"Al": {"effective_coordination_number": 3.96, "oxygen_bond_angstrom": 1.748, "share_of_its_oxygens_on_Si": 0.29, "share_of_its_oxygens_on_Hf": 0.57}, "La": {"effective_coordination_number": 5.2, "oxygen_bond_angstrom": 2.418, "share_of_its_oxygens_on_Si": 0.41, "share_of_its_oxygens_on_Hf": 0.59}}, "Si_O_Si_bridges": 42, "oxygens_on_one_Si": 12, "O_O_bonds": 0}, "structure_from_the_learned_potentials": {"cell_angstrom": [10.5, 10.5, 30.0], "elements": "O O Si O Si Si Si O O O O Si O O O O O O O Si O Si O Si O Si Si O O Si O Si O O O O O Si O O Si O Si Si O O Si O O O O Si Si O O O Si O Si O O O O O O O O Si O Si Si O O O O O Hf O O Hf Hf Hf O O Hf O O O O O Hf O O Hf Hf Hf Hf O O O O O Hf O Hf O O O Hf O O O O O O O Hf Hf Hf Hf Hf O Hf Hf O O O O O O Hf O O Hf O O O Hf O O Hf O O O O O La O La La O O O O Al O La La O O Al La O O", "tags": "10101110010010010110101010010010010000111011101000000100111001110110001011212111111121122221121212111121122121122222111111212111111121111221111111111111111111111111", "positions_angstrom": [[3.832, 1.222, 10.178], [4.858, 1.587, 7.853], [4.796, 6.655, 9.726], [4.294, 5.002, 6.931], [3.63, 0.356, 14.489], [3.143, 0.499, 11.489], [2.008, 5.655, 14.127], [9.667, 4.363, 6.336], [8.791, 8.791, 8.479], [3.012, 1.598, 15.345], [9.619, 6.216, 7.999], [8.195, 3.984, 6.956], [3.853, 5.549, 10.436], [8.882, 0.385, 5.384], [7.023, 5.058, 6.6], [0.026, 2.862, 9.833], [2.601, 3.229, 6.12], [3.972, 0.831, 12.909], [7.766, 0.769, 12.451], [2.325, 1.642, 6.22], [1.861, 3.877, 11.363], [7.65, 1.052, 6.23], [6.861, 8.835, 12.722], [9.894, 7.629, 8.735], [9.964, 6.504, 12.747], [5.708, 5.776, 7.188], [1.197, 8.036, 6.46], [2.705, 9.503, 14.472], [0.794, 8.129, 8.057], [0.125, 5.529, 6.905], [5.416, 7.693, 10.786], [8.999, 10.402, 8.485], [2.305, 1.253, 7.824], [4.967, 3.812, 17.775], [0.942, 1.291, 5.478], [7.701, 0.554, 7.782], [5.988, 5.991, 8.776], [3.509, 1.893, 8.73], [10.071, 2.089, 12.155], [7.724, 6.799, 11.338], [3.19, 4.796, 11.714], [0.524, 9.231, 5.607], [6.417, 7.45, 12.032], [8.068, 9.801, 13.222], [5.496, 7.158, 15.708], [8.339, 3.732, 8.553], [0.868, 2.606, 11.24], [3.242, 3.494, 8.74], [4.696, 9.592, 7.296], [5.389, 7.23, 6.526], [7.774, 2.646, 6.177], [4.857, 0.524, 6.595], [4.173, 8.086, 7.204], [9.379, 4.965, 10.699], [3.883, 7.493, 8.698], [3.593, 0.827, 5.612], [9.065, 3.606, 9.945], [5.103, 6.136, 21.252], [9.268, 6.431, 11.315], [1.544, 5.079, 7.565], [6.196, 0.616, 5.697], [8.006, 2.699, 10.821], [4.298, 3.988, 12.539], [10.108, 7.438, 10.333], [0.556, 6.672, 5.839], [9.115, 0.407, 10.061], [2.486, 6.044, 12.596], [10.387, 0.167, 5.964], [2.803, 8.039, 6.343], [2.924, 4.26, 7.335], [8.814, 1.372, 11.362], [10.269, 0.291, 7.575], [6.051, 0.665, 18.685], [8.29, 1.003, 21.651], [6.046, 4.442, 22.792], [4.964, 0.002, 15.365], [1.771, 6.188, 23.769], [6.836, 3.743, 20.08], [8.885, 8.139, 17.713], [1.762, 6.036, 19.777], [8.817, 4.542, 19.756], [9.559, 5.289, 14.374], [9.545, 9.405, 12.793], [1.835, 6.293, 17.816], [9.456, 0.94, 23.547], [9.162, 2.562, 19.355], [4.998, 9.659, 21.204], [6.044, 0.942, 22.799], [8.242, 2.69, 23.893], [3.1, 7.94, 23.73], [6.934, 6.194, 22.174], [5.745, 6.407, 13.025], [4.976, 2.653, 21.385], [1.771, 9.686, 23.772], [7.093, 7.125, 16.87], [6.934, 2.691, 22.174], [5.56, 5.103, 19.201], [8.24, 6.184, 23.889], [1.969, 2.804, 17.892], [8.536, 8.021, 21.811], [1.043, 4.363, 14.052], [6.447, 9.037, 17.286], [9.458, 4.44, 23.534], [0.485, 4.547, 20.26], [10.227, 10.026, 17.298], [3.096, 0.938, 23.72], [0.019, 2.682, 22.83], [9.778, 6.153, 18.855], [6.934, 9.692, 22.177], [8.54, 4.351, 21.784], [2.574, 6.206, 21.899], [8.239, 9.686, 23.9], [0.018, 6.187, 22.833], [0.018, 9.686, 22.842], [6.043, 7.942, 22.801], [0.731, 4.435, 24.606], [4.011, 4.386, 21.911], [4.011, 0.96, 21.89], [5.432, 9.063, 19.036], [2.224, 9.502, 19.707], [6.795, 0.273, 16.265], [5.656, 7.053, 18.542], [9.456, 7.94, 23.542], [9.15, 8.007, 19.8], [3.098, 4.442, 23.718], [7.634, 6.28, 20.229], [3.103, 0.874, 20.064], [2.532, 9.601, 21.864], [3.509, 4.768, 19.899], [10.205, 4.754, 16.261], [10.416, 6.652, 16.985], [1.243, 0.189, 18.41], [0.73, 0.94, 24.616], [8.047, 0.802, 19.382], [0.836, 8.461, 16.756], [8.293, 4.022, 13.739], [3.673, 9.565, 18.122], [1.77, 2.687, 23.767], [0.73, 7.934, 24.614], [7.254, 9.328, 20.123], [4.036, 7.866, 21.932], [0.064, 0.645, 15.782], [8.438, 0.602, 17.445], [2.54, 2.718, 21.919], [7.178, 5.1, 17.607], [0.754, 7.96, 20.028], [0.928, 2.647, 15.815], [8.649, 6.692, 15.57], [1.135, 8.574, 12.81], [3.112, 7.952, 16.306], [3.448, 7.859, 19.965], [1.72, 1.281, 11.479], [5.88, 4.498, 15.042], [2.754, 9.459, 11.473], [5.088, 5.932, 14.537], [3.384, 5.737, 14.98], [3.895, 1.648, 17.699], [1.074, 2.342, 19.884], [6.544, 2.236, 16.03], [7.856, 10.071, 14.791], [6.286, 3.864, 16.602], [6.3, 3.05, 13.293], [9.585, 10.005, 19.5], [1.104, 6.836, 14.799]]}, "structure_after_r2SCAN": {"cell_angstrom": [10.5, 10.5, 30.0], "elements": "O O Si O Si Si Si O O O O Si O O O O O O O Si O Si O Si O Si Si O O Si O Si O O O O O Si O O Si O Si Si O O Si O O O O Si Si O O O Si O Si O O O O O O O O Si O Si Si O O O O O Hf O O Hf Hf Hf O O Hf O O O O O Hf O O Hf Hf Hf Hf O O O O O Hf O Hf O O O Hf O O O O O O O Hf Hf Hf Hf Hf O Hf Hf O O O O O O Hf O O Hf O O O Hf O O Hf O O O O O La O La La O O O O Al O La La O O Al La O O", "tags": "10101110010010010110101010010010010000111011101000000100111001110110001011212111111121122221121212111121122121122222111111212111111121111221111111111111111111111111", "positions_angstrom": [[3.839, 1.215, 10.168], [4.858, 1.587, 7.853], [4.788, 6.644, 9.72], [4.294, 5.002, 6.931], [3.564, 0.299, 14.434], [3.126, 0.441, 11.435], [1.948, 5.607, 14.06], [9.667, 4.363, 6.336], [8.791, 8.791, 8.479], [2.917, 1.527, 15.285], [9.619, 6.216, 7.999], [8.195, 3.984, 6.956], [3.844, 5.526, 10.404], [8.882, 0.385, 5.384], [7.023, 5.058, 6.6], [0.021, 2.821, 9.799], [2.601, 3.229, 6.12], [3.913, 0.798, 12.869], [7.76, 0.745, 12.45], [2.325, 1.642, 6.22], [1.891, 3.782, 11.322], [7.65, 1.052, 6.23], [6.886, 8.795, 12.674], [9.894, 7.629, 8.735], [9.9, 6.484, 12.738], [5.708, 5.776, 7.188], [1.197, 8.036, 6.46], [2.662, 9.436, 14.402], [0.794, 8.129, 8.057], [0.125, 5.529, 6.905], [5.394, 7.686, 10.778], [8.999, 10.402, 8.485], [2.305, 1.253, 7.824], [4.896, 3.744, 17.728], [0.942, 1.291, 5.478], [7.701, 0.554, 7.782], [5.988, 5.991, 8.776], [3.509, 1.893, 8.73], [10.08, 2.061, 12.137], [7.694, 6.738, 11.269], [3.175, 4.758, 11.668], [0.524, 9.231, 5.607], [6.415, 7.415, 11.998], [8.072, 9.767, 13.198], [5.413, 7.07, 15.645], [8.339, 3.732, 8.553], [0.867, 2.54, 11.194], [3.242, 3.494, 8.74], [4.696, 9.592, 7.296], [5.389, 7.23, 6.526], [7.774, 2.646, 6.177], [4.857, 0.524, 6.595], [4.173, 8.086, 7.204], [9.417, 4.929, 10.692], [3.883, 7.493, 8.698], [3.593, 0.827, 5.612], [9.073, 3.58, 9.937], [4.99, 6.071, 21.207], [9.245, 6.399, 11.289], [1.544, 5.079, 7.565], [6.196, 0.616, 5.697], [8.013, 2.673, 10.812], [4.287, 3.995, 12.53], [10.101, 7.423, 10.333], [0.556, 6.672, 5.839], [9.114, 0.386, 10.06], [2.425, 5.996, 12.528], [10.387, 0.167, 5.964], [2.803, 8.039, 6.343], [2.924, 4.26, 7.335], [8.813, 1.345, 11.361], [10.269, 0.291, 7.575], [5.943, 0.585, 18.633], [8.175, 0.935, 21.602], [5.93, 4.378, 22.738], [4.911, -0.022, 15.296], [1.655, 6.124, 23.715], [6.733, 3.66, 20.05], [8.779, 8.088, 17.667], [1.675, 5.986, 19.736], [8.728, 4.479, 19.71], [9.484, 5.244, 14.332], [9.553, 9.401, 12.76], [1.746, 6.249, 17.782], [9.34, 0.875, 23.493], [9.058, 2.503, 19.31], [4.882, 9.592, 21.156], [5.928, 0.877, 22.746], [8.126, 2.625, 23.84], [2.985, 7.876, 23.677], [6.818, 6.13, 22.12], [5.749, 6.378, 12.996], [4.859, 2.585, 21.345], [1.655, 9.621, 23.719], [6.994, 7.063, 16.814], [6.819, 2.626, 22.121], [5.475, 5.042, 19.155], [8.124, 6.119, 23.836], [1.871, 2.736, 17.847], [8.419, 7.945, 21.758], [0.965, 4.33, 13.98], [6.338, 8.972, 17.218], [9.342, 4.376, 23.48], [0.378, 4.5, 20.219], [10.138, 9.971, 17.252], [2.981, 0.873, 23.666], [-0.096, 2.617, 22.777], [9.674, 6.105, 18.815], [6.819, 9.627, 22.124], [8.432, 4.297, 21.734], [2.46, 6.138, 21.852], [8.124, 9.621, 23.846], [-0.097, 6.123, 22.78], [-0.098, 9.621, 22.788], [5.928, 7.877, 22.747], [0.615, 4.37, 24.553], [3.901, 4.318, 21.865], [3.896, 0.893, 21.841], [5.337, 8.998, 18.967], [2.12, 9.439, 19.648], [6.726, 0.206, 16.203], [5.545, 6.988, 18.479], [9.34, 7.876, 23.489], [9.043, 7.958, 19.754], [2.983, 4.377, 23.665], [7.501, 6.196, 20.174], [3.009, 0.809, 20.006], [2.413, 9.542, 21.813], [3.41, 4.71, 19.85], [10.152, 4.722, 16.211], [10.316, 6.611, 16.958], [1.111, 0.134, 18.414], [0.615, 0.876, 24.562], [7.935, 0.744, 19.332], [0.75, 8.409, 16.727], [8.256, 3.949, 13.706], [3.562, 9.483, 18.063], [1.654, 2.622, 23.713], [0.614, 7.87, 24.56], [7.135, 9.25, 20.078], [3.923, 7.799, 21.885], [-0.016, 0.618, 15.771], [8.338, 0.522, 17.416], [2.429, 2.647, 21.874], [7.098, 5.037, 17.569], [0.647, 7.901, 19.99], [0.851, 2.62, 15.762], [8.561, 6.628, 15.531], [1.13, 8.502, 12.707], [3.026, 7.846, 16.246], [3.331, 7.779, 19.923], [1.676, 1.177, 11.387], [5.827, 4.422, 15.0], [2.781, 9.395, 11.395], [5.031, 5.843, 14.46], [3.328, 5.639, 14.905], [3.805, 1.576, 17.643], [0.975, 2.285, 19.839], [6.514, 2.174, 16.002], [7.834, 9.993, 14.772], [6.221, 3.795, 16.565], [6.265, 2.965, 13.265], [9.46, 9.942, 19.473], [1.09, 6.811, 14.745]]}, "run_times": ["melt and quench of 2 cells with the learned potential PET-MAD, 64 runs (164 atoms): 2,437 to 4,564 s each on 4 vCPUs (AMD EPYC, Intel Xeon).", "r²SCAN relaxation, 128 runs (164 atoms): 139 to 1,220 s each on 16 vCPUs (AMD EPYC, Intel Xeon).", "HSE06 single point, 4 runs (164 atoms): 522 to 1,167 s each on 16 vCPUs (AMD EPYC, Intel Xeon)."]}